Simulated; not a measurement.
{"formula": "Ge2OF4", "space_group": "Cc", "property": "piezoelectric response", "method": {"name": "r²SCAN+rVV10, from the Berry phases and stresses of strained cells, the Born charges and the vibrations at Γ, at 0 K, with the response to a field in r²SCAN", "program": "dft", "known_error": "In our tests of r²SCAN on three crystals like wurtzite, d₃₃ was 2 to 20% from the measured one, and a soft crystal's coefficients, or those whose electrons' and atoms' parts largely cancel, can be much further off."}, "notes": ["The coefficients are the independent ones of one domain, in Voigt's notation, with x along a and y in the plane of a and b. e is for a held strain, and d for a free crystal. Both change sign in the inverted crystal.", "The remaining notes are on the crystal's structure and ground state.", "The gap of a halide in r²SCAN+rVV10 is typically 25 to 35% too narrow, by our tests."], "caution": "The crystal's structure or ground state is in some doubt; see the notes after the results.", "values": {"largest_longitudinal_e_C_per_m2": null, "largest_longitudinal_d_pC_per_N": null, "largest_shear_d_pC_per_N": null, "size_of_hydrostatic_d_pC_per_N": null, "largest_longitudinal_g_mV_m_per_N": null, "largest_thickness_coupling_k2_percent": null, "largest_shear_thickness_coupling_k2_percent": null, "largest_clamped_film_e31f_C_per_m2": null, "largest_harvesting_figure_GPa": null, "e_C_per_m2": null, "d_pC_per_N": null}, "structure": {"cell": {"a": 5.458, "b": 18.703, "c": 5.25, "beta": 121.46}, "sites": [["Ge", "4a", 0, 0.0539, 0], ["Ge", "4a", 0.0361, 0.335, 0.6985], ["O", "4a", 0.249, 0.1264, 0.1844], ["F", "4a", 0.0463, 0.3283, 0.3803], ["F", "4a", 0.1176, 0.253, 0.8659], ["F", "4a", 0.2304, 0.0105, 0.8584], ["F", "4a", 0.3431, 0.3844, 0.9287]], "relaxed_in": "r²SCAN+rVV10", "starting_structure": "a calculated one from the Alexandria database"}, "ground_state": {"method": "r²SCAN+rVV10", "program": "dft", "energy_above_hull_meV_per_atom": 121, "magnetic_order": "none"}, "notes_on_the_results": {"notes": ["No reliable coefficients were found. With the atoms free, the lowest eigenvalue of the elastic constants, which counts a shear's constant twice, is −11.3 GPa. That rests on the vibration at 28 cm⁻¹, a small error in which would change it greatly, so the calculation can't tell whether the crystal is mechanically stable. The lowest eigenvalue belongs to the strain ε₄, with x along a and y in the plane of a and b. What the strained cells gave in r²SCAN+rVV10 follows. Those numbers are for a cell that is held in this shape, and don't count as results. Elastic constants, with the atoms free and no field: C₁₁ = 13.7, C₁₂ = 8.8, C₁₃ = 5.5, C₂₂ = 31.7, C₂₃ = 8.5, C₃₃ = 22.6, C₄₄ = −5.6, C₅₅ = 4.9, C₆₆ = 11.4, C₁₅ = 0.0, C₂₅ = 1.2, C₃₅ = −1.0 and C₄₆ = −0.1 GPa. Piezoelectric stress coefficients, with x along a and y in the plane of a and b: e₁₁ = 0.11, e₁₂ = 0.18, e₁₃ = 0.12, e₁₅ = 0.10, e₂₄ = 0.00, e₂₆ = 0.31, e₃₁ = 0.15, e₃₂ = 0.24, e₃₃ = 0.32 and e₃₅ = 0.09 C/m².", "The remaining notes are on the crystal's structure and ground state.", "The crystal's relaxation moved far from the starting structure."]}, "run_times": {"this_property": ["r²SCAN+rVV10 finite-difference Γ-point phonons with their ground state (14 atoms, 48 k-points): 3.2 min on 16 vCPUs (Intel Xeon).", "r²SCAN DFPT permittivity and Born charges with their ground state (14 atoms, 48 k-points, further k-points of its own for the field's response): 11 s on 16 vCPUs (AMD EPYC).", "r²SCAN+rVV10 single point with Berry-phase polarisation, 9 runs (14 atoms, 5×5×5 k-mesh): 7 to 24 s each on 16 vCPUs (Intel Xeon), summing to 1.8 min.", "Together these used 84 vCPU-minutes."]}}